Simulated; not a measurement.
{"formula": "Ag2Zn2Al3", "space_group": "P2_1/c", "property": "Bader charges", "method": {"name": "r²SCAN, with Bader's analysis of the density", "program": "our DFT code", "known_error": "In our tests on over 100 crystals, our DFT code's and VASP's mean charges of an element differed by 0.01 e in the median, and by about 0.3 e at most, in perchlorates, where our DFT code's match a calculation with all the electrons."}, "notes": ["Sites are numbered by element in the order of the structure's list, and are given only where an element's atoms differ by 0.05 e or more.", "A Bader charge is not an oxidation state: in a salt it's usually smaller, and in an alloy it also counts how the atoms share the space.", "Our own script averages the atoms' charges, and gives any maximum of the density on a bond between two like atoms of a non-metal or metalloid to those atoms.", "Electrons between the atoms, as in an electride, count as an atom's unless the density has a maximum there."], "values": {"mean_charges_e": {"Ag": -0.67, "Zn": -0.25, "Al": 0.61}, "charges_of_unlike_sites_e": {"Al1": 0.4, "Al2": 0.72}, "mean_basin_volumes_Å3": {"Ag": 21.6, "Zn": 15.8, "Al": 14.2}}, "structure": {"cell": {"a": 5.303, "b": 4.685, "c": 9.465, "beta": 90.81}, "sites": [["Ag", "4e", 0.3851, 0.1869, 0.1766], ["Zn", "4e", 0.1226, 0.6896, 0.2249], ["Al", "2a", 0, 0, 0], ["Al", "4e", 0.2579, 0.5013, 0.9503]], "relaxed_in": "r²SCAN", "starting_structure": "a calculated one from the Alexandria database"}, "ground_state": {"method": "r²SCAN", "program": "our DFT code", "energy_above_hull_meV_per_atom": 105, "magnetic_order": "none"}, "run_times": {"this_property": ["Our DFT code, r²SCAN single point with Bader charges (14 atoms, 392 k-points): 33 s on 16 vCPUs (Intel Xeon)."]}}